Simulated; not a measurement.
{"material": "amorphous SiO₂/largely crystalline HfO₂ with an oxide layer of 50% La and 50% Th", "family": "dipole layers between amorphous silica and largely crystalline hafnia", "design": {"dopant": "Th", "codopant": "La", "share": 50}, "added_cations_1e14_per_cm2": {"La": 3.63, "Th": 3.63}, "method": "Learned potentials made this structure. NEP89 quenched the two films, and PET-MAD relaxed them, and then, with every mass set to 25 u, melted the middle of the stack at 5000 K, held it at 3200 K for 4.5 ps, cooled it to 1400 K in 9 ps and then to 100 K, and relaxed it. r²SCAN at 500 eV (PAW, Γ point, dipole correction) then relaxed it for up to 12 steps, towards 0.12 eV/Å. Atoms tagged 0 stayed where the potentials put them, and those tagged 2 moved as one body. The undoped stacks' and crystalline oxides' values were calculated beforehand in the DFT code, with the same PAW files. A threshold shift is the vacuum step of a blank, which is the same stack with a layer of HfO₂, less this stack's.", "check_against_measurements": "This method missed its check: for six elements, differences between mean shifts were 0.32 V off, where 0.25 was allowed and predicting no change gives 0.44. That supports a large change's direction, and not its size. The other quantities are unchecked. No measured shift was compared for Th.", "limits": "There is no silicon channel, gate metal or fixed charge, and the layer was put at the interface by hand. The potentials have no explicit long-range electrostatics. PET-MAD's energies favour large dipoles more than r²SCAN's do, so it probably exaggerates differences between layers. The slab's free faces can set its gap. The melt's height is fixed by an assumed volume for each oxide, which the added thickness mostly repeats.", "note": "This is one small glass. Its step scatters from glass to glass by 0.6 to 1.2 V, depending on the layer, so only the mean of many is a prediction. A state's shares are as the DFT code divides it among the atoms, and another division would give other shares.", "zero_of_the_shifts": "The blank only adds HfO₂ to HfO₂, which should shift nothing, yet its vacuum step lies 0.26 ± 0.05 V from that of the stack with no layer, for an unknown cause. So the zero of these shifts is unsure by about that much, and those from the blank were mostly more negative than the measured ones.", "threshold_shift_of_all_cells_V": {"mean": -0.472, "standard_error": 0.069, "cells": 128, "mean_from_the_stack_with_no_layer": -0.207}, "r2SCAN": {"vacuum_step_hafnia_less_silica_eV": -1.146, "slab_gap_eV": 4.078, "highest_filled_state_shares": {"O": 0.94, "Si": 0.0, "Hf": 0.03, "Th": 0.01, "La": 0.01}, "lowest_empty_state_shares": {"O": 0.41, "Si": 0.0, "Hf": 0.53, "Th": 0.0, "La": 0.05}, "threshold_shift_V": -0.243, "largest_force_left_eV_per_angstrom": 0.449, "dopants": {"La": {"effective_coordination_number": 5.78, "oxygen_bond_angstrom": 2.471, "share_of_its_oxygens_on_Si": 0.27, "share_of_its_oxygens_on_Hf": 0.73}, "Th": {"effective_coordination_number": 6.72, "oxygen_bond_angstrom": 2.378, "share_of_its_oxygens_on_Si": 0.5, "share_of_its_oxygens_on_Hf": 0.58}}, "Si_O_Si_bridges": 43, "oxygens_on_one_Si": 11, "O_O_bonds": 0}, "structure_from_the_learned_potentials": {"cell_angstrom": [10.5, 10.5, 30.0], "elements": "O O O Si O O Si Si O O O O O O Si O O Si Si O O O Si O O Si Si Si Si O O O Si Si O O O O O O O O O Si O Si O O O O O O Si Si Si O Si O Si O Si O O Si O Si Si O O O O O O O Hf O O O Hf O O O Hf O O O O Hf Hf Hf O Hf Hf Hf O Hf Hf O Hf O Hf Hf O O O Hf Hf O O O O O Hf O O O Hf O O O Hf Hf O Hf O Hf Hf O O O O O O O O O Hf O O O O O O O Th O O O La Th O La O La O O O O O O O O Th Th La O", "tags": "0010101110110011100001100000111101010111100011001100110001111111000011002121222112111212221121211121112122122111121222122221211111122211222212121111111111111111111111", "positions_angstrom": [[1.993, 1.491, 9.07], [4.124, 2.274, 7.673], [5.719, 7.857, 15.789], [9.264, 4.665, 6.149], [8.426, 9.035, 10.421], [5.684, 2.677, 5.642], [4.589, 9.768, 9.776], [3.801, 3.948, 11.379], [9.33, 1.944, 12.228], [8.797, 4.752, 7.703], [7.176, 6.606, 11.118], [0.948, 5.789, 9.974], [2.145, 7.383, 8.133], [10.11, 0.345, 8.825], [6.604, 5.07, 10.95], [1.345, 9.658, 12.432], [3.596, 3.5, 9.868], [0.971, 0.713, 8.063], [4.201, 2.12, 6.067], [4.209, 0.537, 5.705], [8.827, 8.846, 6.158], [6.21, 1.374, 12.941], [8.616, 10.4, 9.451], [0.707, 1.694, 6.78], [6.186, 9.282, 6.138], [2.077, 8.446, 6.9], [9.853, 7.606, 6.468], [4.667, 9.713, 6.526], [4.767, 1.128, 12.248], [7.081, 8.764, 12.636], [7.318, 3.74, 11.721], [6.689, 4.693, 9.37], [0.854, 7.152, 9.098], [9.535, 1.902, 13.854], [7.365, 2.613, 7.772], [5.062, 4.973, 11.456], [4.688, 10.034, 8.114], [3.22, 9.113, 10.394], [10.499, 5.36, 12.41], [0.75, 8.386, 10.159], [4.03, 0.152, 13.318], [10.065, 7.369, 8.095], [2.804, 2.816, 5.494], [7.881, 3.848, 8.69], [4.775, 0.639, 10.676], [8.322, 2.492, 11.106], [1.689, 9.894, 7.505], [1.978, 3.761, 7.771], [8.47, 0.896, 14.578], [5.789, 8.732, 10.184], [3.549, 8.567, 6.225], [7.71, 10.076, 8.162], [4.592, 6.916, 15.022], [1.346, 5.735, 11.562], [2.926, 2.761, 8.64], [8.186, 3.61, 5.476], [1.425, 3.113, 6.386], [1.993, 7.166, 11.967], [10.066, 4.897, 13.952], [2.312, 8.498, 17.124], [7.06, 8.296, 11.088], [9.241, 3.506, 14.176], [7.911, 1.098, 10.329], [1.908, 8.699, 11.295], [9.304, 6.249, 5.732], [7.235, 2.443, 6.15], [7.643, 9.903, 6.551], [7.726, 0.898, 5.86], [8.914, 3.347, 9.848], [4.099, 2.666, 12.336], [0.268, 4.088, 5.815], [0.856, 7.983, 5.917], [8.412, 4.904, 24.472], [9.098, 9.564, 18.495], [1.867, 3.151, 24.096], [6.086, 7.949, 18.734], [8.409, 1.405, 24.468], [0.396, 10.153, 22.71], [9.782, 8.402, 22.997], [4.234, 3.584, 16.371], [9.272, 6.211, 14.483], [0.394, 3.154, 22.709], [6.476, 6.051, 19.663], [4.307, 10.265, 18.629], [1.896, 1.452, 20.577], [3.119, 10.159, 22.513], [1.725, 5.041, 17.432], [1.868, 10.152, 24.098], [1.868, 6.651, 24.092], [7.119, 6.652, 24.1], [5.741, 1.636, 15.655], [7.594, 3.377, 17.682], [4.534, 8.404, 22.994], [2.583, 7.098, 20.419], [3.162, 8.404, 24.464], [4.389, 1.535, 17.167], [0.501, 8.794, 18.27], [8.867, 1.905, 17.216], [7.115, 3.152, 24.096], [8.395, 8.856, 15.264], [5.486, 3.029, 20.146], [3.67, 4.897, 17.996], [0.719, 1.403, 24.524], [4.085, 8.498, 20.939], [3.162, 4.902, 24.462], [9.782, 1.402, 22.997], [8.901, 10.477, 16.56], [5.971, 8.406, 24.524], [5.644, 3.151, 22.706], [8.365, 6.391, 19.199], [0.477, 3.351, 18.961], [3.891, 3.017, 18.882], [3.185, 10.447, 20.41], [3.121, 6.654, 22.508], [10.261, 4.736, 20.934], [5.646, 6.654, 22.71], [4.529, 1.402, 22.996], [0.721, 4.905, 24.522], [0.384, 10.255, 16.76], [8.37, 10.153, 22.513], [7.117, 10.152, 24.096], [9.78, 4.903, 22.997], [8.412, 8.402, 24.47], [10.18, 5.432, 19.039], [0.721, 8.4, 24.523], [1.435, 3.405, 20.654], [4.375, 8.456, 17.5], [5.819, 5.228, 18.042], [7.09, 4.24, 15.926], [4.828, 1.278, 20.915], [10.28, 7.181, 17.228], [8.369, 6.652, 22.514], [0.396, 6.652, 22.702], [5.97, 4.902, 24.521], [5.101, 4.937, 20.82], [2.532, 1.454, 16.466], [4.533, 4.902, 22.992], [5.968, 1.402, 24.523], [3.115, 3.148, 22.509], [3.161, 1.404, 24.472], [2.483, 5.026, 20.124], [8.366, 3.156, 22.512], [3.697, 6.876, 18.812], [5.648, 10.154, 22.704], [2.172, 10.184, 14.869], [3.849, 6.326, 16.378], [6.202, 1.93, 18.489], [0.7, 8.466, 14.722], [9.53, 8.428, 13.293], [6.212, 10.096, 14.647], [0.49, 1.474, 14.396], [6.88, 10.065, 19.269], [1.808, 9.157, 19.809], [8.005, 6.71, 16.534], [3.392, 7.826, 14.446], [9.188, 4.632, 17.409], [7.285, 3.935, 19.675], [0.914, 4.665, 14.807], [6.92, 10.151, 17.033], [4.288, 10.047, 16.074], [5.25, 5.745, 14.167], [0.695, 7.079, 19.622], [1.542, 6.675, 15.773], [5.637, 3.559, 14.535], [0.671, 2.901, 16.679], [2.45, 4.618, 11.911]]}, "structure_after_r2SCAN": {"cell_angstrom": [10.5, 10.5, 30.0], "elements": "O O O Si O O Si Si O O O O O O Si O O Si Si O O O Si O O Si Si Si Si O O O Si Si O O O O O O O O O Si O Si O O O O O O Si Si Si O Si O Si O Si O O Si O Si Si O O O O O O O Hf O O O Hf O O O Hf O O O O Hf Hf Hf O Hf Hf Hf O Hf Hf O Hf O Hf Hf O O O Hf Hf O O O O O Hf O O O Hf O O O Hf Hf O Hf O Hf Hf O O O O O O O O O Hf O O O O O O O Th O O O La Th O La O La O O O O O O O O Th Th La O", "tags": "0010101110110011100001100000111101010111100011001100110001111111000011002121222112111212221121211121112122122111121222122221211111122211222212121111111111111111111111", "positions_angstrom": [[1.993, 1.491, 9.07], [4.124, 2.274, 7.673], [6.213, 8.231, 15.569], [9.264, 4.665, 6.149], [8.622, 9.003, 10.341], [5.684, 2.677, 5.642], [4.733, 9.868, 9.746], [3.943, 4.123, 11.269], [9.453, 2.188, 12.133], [8.797, 4.752, 7.703], [7.284, 6.77, 11.051], [1.063, 5.799, 9.94], [2.145, 7.383, 8.133], [10.11, 0.345, 8.825], [6.671, 5.273, 10.88], [1.588, 9.859, 12.229], [3.608, 3.546, 9.832], [0.971, 0.713, 8.063], [4.201, 2.12, 6.067], [4.209, 0.537, 5.705], [8.827, 8.846, 6.158], [6.78, 1.783, 12.282], [8.663, 10.39, 9.421], [0.707, 1.694, 6.78], [6.186, 9.282, 6.138], [2.077, 8.446, 6.9], [9.853, 7.606, 6.468], [4.667, 9.713, 6.526], [5.2, 1.423, 11.963], [7.391, 8.955, 12.597], [7.338, 4.092, 11.836], [6.728, 4.798, 9.322], [0.854, 7.152, 9.098], [9.882, 2.181, 13.69], [7.365, 2.613, 7.772], [5.073, 5.274, 11.242], [4.688, 10.034, 8.114], [3.398, 9.138, 10.324], [10.62, 5.458, 12.282], [0.847, 8.407, 10.146], [4.722, 0.451, 13.143], [10.065, 7.369, 8.095], [2.804, 2.816, 5.494], [7.881, 3.848, 8.69], [4.892, 0.837, 10.473], [8.094, 2.42, 11.244], [1.689, 9.894, 7.505], [1.978, 3.761, 7.771], [8.844, 1.166, 14.428], [5.961, 8.928, 10.238], [3.549, 8.567, 6.225], [7.71, 10.076, 8.162], [5.111, 7.319, 14.716], [1.488, 5.81, 11.51], [2.926, 2.761, 8.64], [8.186, 3.61, 5.476], [1.425, 3.113, 6.386], [2.094, 7.267, 11.957], [10.408, 5.149, 13.876], [2.915, 8.926, 16.761], [7.248, 8.415, 11.072], [9.594, 3.76, 14.139], [7.994, 0.997, 10.35], [2.081, 8.775, 11.185], [9.304, 6.249, 5.732], [7.235, 2.443, 6.15], [7.643, 9.903, 6.551], [7.726, 0.898, 5.86], [8.695, 3.284, 9.946], [4.469, 2.899, 12.211], [0.268, 4.088, 5.815], [0.856, 7.983, 5.917], [9.425, 5.36, 24.1], [9.713, 9.924, 18.273], [2.88, 3.607, 23.724], [6.797, 8.294, 18.42], [9.422, 1.86, 24.095], [1.409, 10.608, 22.338], [10.795, 8.857, 22.625], [4.798, 3.972, 16.136], [9.78, 6.549, 14.397], [1.407, 3.609, 22.336], [7.216, 6.471, 19.434], [4.996, 10.719, 18.304], [2.648, 1.834, 20.398], [4.132, 10.615, 22.14], [2.255, 5.521, 17.2], [2.881, 10.608, 23.726], [2.881, 7.106, 23.719], [8.132, 7.108, 23.727], [6.279, 2.078, 15.193], [8.257, 3.818, 17.376], [5.547, 8.86, 22.622], [3.356, 7.569, 20.112], [4.175, 8.86, 24.092], [5.006, 1.96, 16.781], [1.181, 9.2, 18.023], [9.443, 2.27, 16.926], [8.128, 3.607, 23.724], [8.925, 9.19, 15.107], [6.136, 3.5, 19.732], [4.25, 5.334, 17.708], [1.732, 1.859, 24.152], [4.988, 8.958, 20.545], [4.175, 5.357, 24.09], [10.795, 1.858, 22.624], [9.469, 10.816, 16.375], [6.984, 8.862, 24.152], [6.657, 3.607, 22.334], [9.083, 6.728, 18.875], [1.262, 3.685, 18.658], [4.353, 3.457, 18.699], [3.96, 10.894, 20.106], [4.134, 7.11, 22.136], [11.195, 5.171, 20.576], [6.66, 7.11, 22.338], [5.542, 1.857, 22.624], [1.734, 5.361, 24.15], [0.98, 10.704, 16.547], [9.383, 10.608, 22.141], [8.13, 10.608, 23.724], [10.793, 5.358, 22.625], [9.425, 8.858, 24.098], [11.01, 5.83, 18.669], [1.734, 8.855, 24.15], [2.348, 3.815, 20.248], [5.001, 8.936, 17.24], [6.351, 5.555, 17.938], [7.602, 4.812, 15.738], [5.716, 1.687, 20.519], [10.944, 7.588, 17.011], [9.382, 7.108, 22.142], [1.41, 7.107, 22.33], [6.983, 5.358, 24.149], [5.862, 5.382, 20.553], [3.116, 1.843, 16.103], [5.546, 5.358, 22.62], [6.981, 1.857, 24.15], [4.128, 3.604, 22.137], [4.174, 1.86, 24.1], [3.289, 5.546, 19.755], [9.379, 3.612, 22.14], [4.308, 7.375, 18.405], [6.661, 10.609, 22.331], [2.669, 10.533, 14.7], [4.356, 6.576, 15.968], [6.729, 2.474, 18.033], [1.176, 8.832, 14.534], [9.976, 8.733, 13.085], [6.754, 10.408, 14.435], [0.865, 1.754, 14.14], [7.466, 10.469, 19.07], [2.594, 9.601, 19.502], [8.577, 7.18, 16.428], [3.928, 8.25, 14.147], [9.898, 4.973, 17.128], [7.999, 4.293, 19.368], [1.35, 4.957, 14.582], [7.453, 10.568, 16.815], [4.871, 10.481, 15.798], [5.797, 6.218, 13.796], [1.425, 7.54, 19.368], [2.054, 7.023, 15.455], [6.231, 4.076, 14.253], [1.215, 3.204, 16.4], [2.595, 4.714, 11.9]]}, "run_times": ["melt and quench of 2 cells with the learned potential PET-MAD, 64 runs (166 atoms): 2,621 to 6,286 s each on 4 vCPUs (AMD EPYC, Intel Xeon).", "r²SCAN relaxation, 128 runs (166 atoms): 142 to 2,035 s each on 16 vCPUs (AMD EPYC, Intel Xeon).", "HSE06 single point, 4 runs (166 atoms): 445 to 639 s each on 16 vCPUs (AMD EPYC)."]}